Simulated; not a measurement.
{"material": "ScRh₃ on SiGe(001)", "family": "metallic compounds on silicon and germanium", "design": {"semiconductor": "SiGe", "face": "(001)", "contact": "ScRh3"}, "name": "ScRh₃ on SiGe(001)", "semiconductor": "SiGe", "semiconductor_face": "(001)", "contact": "ScRh3", "contact_structure": "relaxed from COD 2310176", "contact_space_group": "Pm-3m", "spin": "none, so any magnetic order is left out", "terminating_element": null, "segregated_element": null, "method": "Periodic cells of alternating semiconductor and contact, each with two interfaces and its own orientation of the contact, which takes the strain. The learned potential PET-MAD chose each cell's endings and arrangement. Our DFT code then relaxed all but the semiconductor's middle in r²SCAN (PAW, 480 eV). A barrier joins r²SCAN's Fermi level to the bulk's HSE06 band edges through the electrostatic potential in that middle, with spin–orbit coupling in the valence edge. It and the interface energy are means of the cell's two interfaces. The interface energy is against the bulk semiconductor and the strained contact, whose strain energy is the learned potential's, at the chemical potentials given, which are in the middle of any range that is left free, and against the pure element for any added atoms. That with no reservoir has each cell at the potentials that favour it least, of those that the two crystals allow. A relaxation has settled once its forces are under 0.12 eV/Å and the next step promises under 0.03 eV, or once they are under 0.35 eV/Å and two steps have gained under 0.03 eV.", "check_against_measurements": {"summary": "This method failed its comparison with measurements on such contacts. Against published barriers of 12 compound contacts on Si and Ge, half of them sputtered nitrides and most with one reading, it was 0.30 eV off (root mean square). The difference between two contacts was 0.36 eV off, which is worse than the 0.26 eV of predicting none, and had the right sign in only 7 of 18 pairs that differ by 0.2 eV or more. Three of the nitrides, including the worst miss, had an amorphous layer at the interface, which the calculation lacks, but it fails without them too. SiGe and interface energies are unchecked. So these values are this method's, and aren't known to be a real contact's.", "properties": {}}, "notes": ["every interface is clean and at 0 K; the search lets the outer 3 to 4 Å of each crystal mix, which for a reactive metal can take up most or all of the contact, as that may be only 11 Å thick", "the search is short and can miss the lowest arrangement, and the barriers have no image lowering or band bending", "the k-mesh is shifted to leave out the zone's centre, so states at a band's very edge aren't sampled; a negative barrier means that the Fermi level lies in the band, and its size is rough", "VASP supplied the band edges' small steps from the k-mesh to the true extrema, and the spin–orbit shift", "SiGe is an ordered crystal, which stands for the alloy with equal parts"], "caution": "Some of these results are doubtful; see the notes after them.", "electron_barrier_eV": 0.76, "hole_barrier_eV": 0.27, "hse06_band_gap_eV": 1.03, "interface_energy_J_per_m2": -1.5, "interface_energy_with_no_reservoir_J_per_m2": -1.27, "values_are": "means over the cells", "cells_without_a_result": 0, "barrier_standard_error_eV": 0.14, "barrier_standard_error_is": "from the 0.14 eV by which such a contact's cells usually scatter", "chemical_potentials_against_the_elements_eV": {"Si": 0.01, "Ge": 0.01, "Sc": -1.33, "Rh": -0.43}, "cells": [{"contact_face": "(100)", "contact_strains_percent": [0.6, 0.6], "area_angstrom2": 76.9, "formula": "Ge45Rh56Sc17Si51", "electron_barrier_eV": 0.76, "hole_barrier_eV": 0.27, "interface_energy_J_per_m2": -1.5, "rough_electron_barriers_at_the_semiconductors_upper_and_lower_faces_from_the_field_in_its_middle_eV": [0.68, 0.84], "k_mesh": [4, 4, 1], "largest_force_eV_per_angstrom": 0.072, "relaxation_settled": true, "thickest_mixed_layer_angstrom": 3.0, "contact_atoms": 73, "contact_atoms_over_3.6_angstrom_from_the_semiconductors": 30, "structure_from_the_learned_potential": {"lattice_angstrom": [[3.921, 7.841, 0.0], [-7.841, 3.921, 0.0], [-1.811, 0.053, 39.22]], "species": ["Rh", "Sc", "Rh", "Sc", "Sc", "Sc", "Rh", "Sc", "Rh", "Rh", "Si", "Si", "Si", "Si", "Rh", "Rh", "Si", "Rh", "Rh", "Rh", "Rh", "Si", "Rh", "Rh", "Ge", "Sc", "Ge", "Rh", "Rh", "Ge", "Ge", "Ge", "Si", "Si", "Si", "Si", "Si", "Ge", "Ge", "Ge", "Ge", "Ge", "Si", "Si", "Si", "Si", "Si", "Ge", "Ge", "Ge", "Ge", "Ge", "Si", "Si", "Si", "Si", "Si", "Ge", "Ge", "Ge", "Ge", "Ge", "Si", "Si", "Si", "Si", "Si", "Ge", "Ge", "Ge", "Ge", "Ge", "Si", "Si", "Si", "Si", "Si", "Ge", "Ge", "Ge", "Ge", "Ge", "Si", "Si", "Si", "Si", "Si", "Ge", "Ge", "Ge", "Ge", "Ge", "Si", "Si", "Si", "Si", "Si", "Ge", "Ge", "Ge", "Ge", "Ge", "Si", "Ge", "Si", "Si", "Si", "Ge", "Ge", "Rh", "Rh", "Ge", "Sc", "Rh", "Rh", "Si", "Rh", "Rh", "Rh", "Rh", "Rh", "Si", "Rh", "Rh", "Si", "Ge", "Si", "Si", "Si", "Rh", "Rh", "Rh", "Rh", "Rh", "Sc", "Sc", "Sc", "Sc", "Sc", "Rh", "Rh", "Rh", "Rh", "Rh", "Rh", "Rh", "Rh", "Rh", "Rh", "Sc", "Sc", "Sc", "Sc", "Sc", "Rh", "Rh", "Rh", "Rh", "Rh", "Rh", "Rh", "Rh", "Rh", "Rh", "Rh", "Rh", "Rh", "Rh", "Rh"], "cartesian_positions_angstrom": [[-4.594, 5.635, -15.323], [-4.293, 8.266, -15.246], [0.86, 4.726, -15.234], [1.423, 7.398, -15.15], [-4.92, 2.982, -15.151], [0.522, 1.915, -15.11], [-3.715, 10.93, -15.123], [-1.877, 5.203, -15.071], [-1.428, 8.107, -14.997], [-2.249, 2.236, -14.98], [-2.81, 9.586, -13.334], [-0.019, 8.958, -13.312], [-4.482, 5.061, -13.17], [1.641, 5.22, -13.146], [-0.586, 3.67, -13.11], [-3.051, 7.144, -12.996], [-1.381, 1.474, -12.835], [-0.149, 6.646, -12.741], [-5.836, 6.891, -12.694], [3.011, 7.025, -12.554], [-3.243, 3.242, -12.565], [-1.953, 5.25, -12.121], [-5.984, 3.54, -12.086], [0.995, 8.653, -11.038], [-4.45, 7.926, -11.062], [-1.719, 8.23, -10.879], [0.393, 3.691, -10.892], [0.001, 1.347, -10.71], [-3.914, 5.446, -10.719], [-4.159, 2.9, -10.332], [0.151, 6.161, -10.269], [-3.995, 10.495, -10.27], [-5.896, 5.708, -9.289], [-1.729, 1.783, -9.197], [-2.115, 5.803, -9.179], [2.017, 5.95, -8.81], [-2.051, 9.991, -8.84], [-1.91, 3.835, -7.768], [-5.88, 7.714, -7.74], [-2.003, 7.806, -7.688], [1.949, 7.919, -7.51], [-5.893, 4.069, -7.494], [-0.054, 7.85, -6.242], [-3.844, 3.92, -6.271], [-3.965, 7.828, -6.283], [-0.013, 0.019, -6.17], [0.017, 3.904, -6.302], [-3.921, 1.96, -4.852], [-3.921, 5.881, -4.852], [-3.921, 9.802, -4.852], [0.0, 1.96, -4.852], [0.0, 5.881, -4.852], [1.96, 5.881, -3.465], [-1.96, 1.96, -3.465], [-1.96, 5.881, -3.465], [-1.96, 9.802, -3.465], [-5.881, 5.881, -3.465], [1.96, 7.841, -2.079], [-1.96, 3.921, -2.079], [-1.96, 7.841, -2.079], [-5.881, 3.921, -2.079], [1.96, 3.921, -2.079], [-3.921, 7.841, -0.693], [0.0, 0.0, -0.693], [0.0, 3.921, -0.693], [0.0, 7.841, -0.693], [-3.921, 3.921, -0.693], [-3.921, 9.802, 0.693], [0.0, 1.96, 0.693], [0.0, 5.881, 0.693], [-3.921, 1.96, 0.693], [-3.921, 5.881, 0.693], [-1.96, 5.881, 2.079], [-1.96, 9.802, 2.079], [-5.881, 5.881, 2.079], [1.96, 5.881, 2.079], [-1.96, 1.96, 2.079], [-1.96, 7.841, 3.465], [-5.881, 3.921, 3.465], [1.96, 3.921, 3.465], [1.96, 7.841, 3.465], [-1.96, 3.921, 3.465], [0.0, 3.921, 4.852], [0.0, 7.841, 4.852], [-3.921, 3.921, 4.852], [-3.921, 7.841, 4.852], [0.0, 0.0, 4.852], [0.013, 5.889, 6.257], [-3.916, 1.957, 6.275], [-3.953, 5.88, 6.238], [-3.874, 9.799, 6.235], [-0.05, 1.952, 6.22], [-5.956, 5.772, 7.594], [2.028, 5.927, 7.621], [-1.985, 5.893, 7.627], [-1.949, 9.83, 7.694], [-1.954, 1.959, 7.686], [1.858, 3.866, 8.82], [-1.868, 7.849, 9.037], [-2.042, 3.942, 9.033], [2.193, 7.845, 9.076], [-5.901, 3.909, 9.157], [-0.03, 4.295, 10.261], [-4.064, 7.497, 10.312], [0.253, 7.55, 10.356], [-3.956, 4.005, 10.606], [-6.957, 3.451, 11.374], [-6.366, 6.11, 11.39], [-5.115, 9.306, 11.666], [2.525, 7.801, 11.696], [0.219, 5.898, 11.934], [-2.848, 1.967, 11.988], [-1.963, 8.055, 11.98], [-0.654, 3.001, 12.155], [-4.051, 5.788, 12.212], [-1.888, 4.972, 12.411], [-5.059, 2.77, 12.556], [1.864, 3.84, 13.377], [-6.91, 4.85, 13.425], [-3.794, 9.86, 13.698], [0.463, 8.394, 13.926], [2.789, 7.987, 14.122], [-2.609, 3.537, 14.166], [-1.786, 6.49, 14.164], [-3.886, 7.45, 14.207], [0.674, 5.877, 14.426], [-0.063, 3.076, 14.495], [-4.963, 4.112, 14.53], [-1.702, 9.115, 14.588], [-6.355, 5.691, 16.046], [2.131, 7.092, 16.165], [-0.762, 4.648, 16.214], [-4.294, 2.488, 16.212], [-3.134, 8.087, 16.297], [1.994, 4.351, 16.36], [-3.033, 10.916, 16.344], [-3.426, 5.32, 16.381], [-1.581, 1.97, 16.401], [-0.496, 7.49, 16.513], [1.008, 8.712, 18.303], [-5.226, 4.09, 18.204], [0.272, 3.203, 18.242], [-2.064, 6.392, 18.307], [-4.428, 9.56, 18.23], [-0.155, 0.549, 18.254], [-2.496, 3.638, 18.245], [-4.808, 6.768, 18.248], [0.664, 5.912, 18.285], [-1.694, 9.209, 18.312], [-1.335, 2.083, 20.189], [-3.652, 5.214, 20.206], [1.846, 4.417, 20.181], [-0.531, 7.572, 20.239], [-2.857, 10.733, 20.201], [2.238, 7.168, 20.177], [-4.059, 2.485, 20.201], [-6.395, 5.613, 20.203], [-0.938, 4.818, 20.204], [-3.255, 7.98, 20.184], [1.049, 8.735, 22.156], [-5.192, 4.049, 22.152], [0.184, 3.259, 22.084], [-2.108, 6.405, 22.189], [-4.398, 9.528, 22.122], [-0.154, 0.505, 22.116], [-2.551, 3.588, 22.177], [-4.775, 6.821, 22.115], [0.677, 5.992, 22.097], [-1.687, 9.137, 22.184]]}, "structure_relaxed_in_r2scan": {"lattice_angstrom": [[3.921, 7.841, 0.0], [-7.841, 3.921, 0.0], [-1.86, 0.014, 39.163]], "species": ["Rh", "Sc", "Rh", "Sc", "Sc", "Sc", "Rh", "Sc", "Rh", "Rh", "Si", "Si", "Si", "Si", "Rh", "Rh", "Si", "Rh", "Rh", "Rh", "Rh", "Si", "Rh", "Rh", "Ge", "Sc", "Ge", "Rh", "Rh", "Ge", "Ge", "Ge", "Si", "Si", "Si", "Si", "Si", "Ge", "Ge", "Ge", "Ge", "Ge", "Si", "Si", "Si", "Si", "Si", "Ge", "Ge", "Ge", "Ge", "Ge", "Si", "Si", "Si", "Si", "Si", "Ge", "Ge", "Ge", "Ge", "Ge", "Si", "Si", "Si", "Si", "Si", "Ge", "Ge", "Ge", "Ge", "Ge", "Si", "Si", "Si", "Si", "Si", "Ge", "Ge", "Ge", "Ge", "Ge", "Si", "Si", "Si", "Si", "Si", "Ge", "Ge", "Ge", "Ge", "Ge", "Si", "Si", "Si", "Si", "Si", "Ge", "Ge", "Ge", "Ge", "Ge", "Si", "Ge", "Si", "Si", "Si", "Ge", "Ge", "Rh", "Rh", "Ge", "Sc", "Rh", "Rh", "Si", "Rh", "Rh", "Rh", "Rh", "Rh", "Si", "Rh", "Rh", "Si", "Ge", "Si", "Si", "Si", "Rh", "Rh", "Rh", "Rh", "Rh", "Sc", "Sc", "Sc", "Sc", "Sc", "Rh", "Rh", "Rh", "Rh", "Rh", "Rh", "Rh", "Rh", "Rh", "Rh", "Sc", "Sc", "Sc", "Sc", "Sc", "Rh", "Rh", "Rh", "Rh", "Rh", "Rh", "Rh", "Rh", "Rh", "Rh", "Rh", "Rh", "Rh", "Rh", "Rh"], "cartesian_positions_angstrom": [[-4.586, 5.665, -15.251], [-4.248, 8.296, -15.259], [0.885, 4.701, -15.177], [1.45, 7.403, -15.153], [-4.882, 2.977, -15.154], [0.512, 1.916, -15.092], [-3.681, 10.937, -15.128], [-1.858, 5.195, -15.075], [-1.381, 8.063, -15.003], [-2.25, 2.253, -14.962], [-2.738, 9.568, -13.336], [-0.017, 8.914, -13.292], [-4.537, 5.019, -13.117], [1.709, 5.292, -13.127], [-0.6, 3.669, -13.122], [-3.078, 7.131, -13.028], [-1.401, 1.474, -12.84], [-0.173, 6.583, -12.734], [-5.837, 6.947, -12.714], [3.122, 7.038, -12.59], [-3.266, 3.2, -12.504], [-2.021, 5.227, -12.179], [-5.95, 3.462, -11.964], [1.054, 8.563, -11.039], [-4.408, 7.912, -11.06], [-1.711, 8.188, -10.827], [0.346, 3.654, -10.898], [0.07, 1.31, -10.697], [-3.94, 5.456, -10.717], [-4.12, 2.803, -10.266], [0.115, 6.104, -10.269], [-3.974, 10.407, -10.264], [-5.888, 5.709, -9.244], [-1.688, 1.783, -9.23], [-2.153, 5.811, -9.151], [2.027, 5.96, -8.82], [-2.053, 9.955, -8.787], [-1.934, 3.825, -7.766], [-5.877, 7.718, -7.737], [-1.997, 7.78, -7.656], [1.945, 7.927, -7.521], [-5.9, 4.066, -7.476], [-0.042, 7.852, -6.231], [-3.862, 3.914, -6.254], [-3.964, 7.831, -6.267], [-0.027, 0.02, -6.161], [0.012, 3.902, -6.299], [-3.921, 1.96, -4.852], [-3.921, 5.881, -4.852], [-3.921, 9.802, -4.852], [0.0, 1.96, -4.852], [0.0, 5.881, -4.852], [1.96, 5.881, -3.465], [-1.96, 1.96, -3.465], [-1.96, 5.881, -3.465], [-1.96, 9.802, -3.465], [-5.881, 5.881, -3.465], [1.96, 7.841, -2.079], [-1.96, 3.921, -2.079], [-1.96, 7.841, -2.079], [-5.881, 3.921, -2.079], [1.96, 3.921, -2.079], [-3.921, 7.841, -0.693], [0.0, 0.0, -0.693], [0.0, 3.921, -0.693], [0.0, 7.841, -0.693], [-3.921, 3.921, -0.693], [-3.921, 9.802, 0.693], [0.0, 1.96, 0.693], [0.0, 5.881, 0.693], [-3.921, 1.96, 0.693], [-3.921, 5.881, 0.693], [-1.96, 5.881, 2.079], [-1.96, 9.802, 2.079], [-5.881, 5.881, 2.079], [1.96, 5.881, 2.079], [-1.96, 1.96, 2.079], [-1.96, 7.841, 3.465], [-5.881, 3.921, 3.465], [1.96, 3.921, 3.465], [1.96, 7.841, 3.465], [-1.96, 3.921, 3.465], [0.0, 3.921, 4.852], [0.0, 7.841, 4.852], [-3.921, 3.921, 4.852], [-3.921, 7.841, 4.852], [0.0, 0.0, 4.852], [0.022, 5.891, 6.259], [-3.911, 1.965, 6.265], [-3.939, 5.883, 6.238], [-3.862, 9.804, 6.225], [-0.054, 1.956, 6.21], [-5.954, 5.808, 7.561], [2.047, 5.946, 7.6], [-1.969, 5.886, 7.643], [-1.938, 9.872, 7.681], [-1.956, 1.969, 7.676], [1.883, 3.897, 8.796], [-1.867, 7.888, 9.019], [-2.0, 3.929, 9.065], [2.214, 7.854, 9.072], [-5.831, 3.971, 9.139], [0.026, 4.298, 10.28], [-4.034, 7.585, 10.286], [0.231, 7.337, 10.22], [-3.918, 4.092, 10.609], [-6.944, 3.532, 11.365], [-6.345, 6.151, 11.411], [-5.13, 9.35, 11.643], [2.5, 7.844, 11.658], [0.228, 5.911, 11.983], [-2.832, 1.961, 12.046], [-1.875, 8.061, 11.976], [-0.665, 3.01, 12.159], [-3.989, 5.936, 12.146], [-1.897, 4.965, 12.437], [-4.989, 2.821, 12.482], [1.89, 3.868, 13.371], [-6.951, 4.893, 13.443], [-3.62, 9.984, 13.476], [0.486, 8.4, 14.0], [2.79, 7.886, 14.137], [-2.632, 3.495, 14.187], [-1.809, 6.487, 14.188], [-3.838, 7.613, 14.169], [0.622, 5.857, 14.481], [-0.059, 3.096, 14.491], [-5.058, 3.968, 14.549], [-1.721, 9.069, 14.612], [-6.416, 5.611, 16.052], [2.092, 7.063, 16.195], [-0.825, 4.638, 16.214], [-4.277, 2.438, 16.223], [-3.166, 8.0, 16.343], [1.958, 4.281, 16.362], [-3.08, 10.815, 16.376], [-3.489, 5.272, 16.347], [-1.568, 1.941, 16.396], [-0.528, 7.466, 16.558], [0.989, 8.688, 18.296], [-5.259, 4.041, 18.179], [0.243, 3.162, 18.214], [-2.097, 6.323, 18.288], [-4.463, 9.497, 18.213], [-0.177, 0.507, 18.215], [-2.525, 3.597, 18.214], [-4.84, 6.711, 18.219], [0.65, 5.855, 18.268], [-1.728, 9.173, 18.296], [-1.36, 2.042, 20.163], [-3.674, 5.168, 20.19], [1.823, 4.361, 20.166], [-0.564, 7.522, 20.215], [-2.884, 10.701, 20.178], [2.211, 7.121, 20.154], [-4.09, 2.445, 20.18], [-6.425, 5.576, 20.178], [-0.961, 4.765, 20.191], [-3.279, 7.931, 20.173], [1.017, 8.692, 22.132], [-5.226, 4.021, 22.131], [0.156, 3.21, 22.063], [-2.125, 6.358, 22.19], [-4.4, 9.482, 22.093], [-0.18, 0.479, 22.105], [-2.576, 3.554, 22.157], [-4.805, 6.767, 22.115], [0.647, 5.954, 22.075], [-1.702, 9.11, 22.162]]}}], "notes_on_the_results": {"notes": ["in its cell the two crystals have mixed, so the interface isn't abrupt: the barrier there is that of the mixed layer found, and not of the contact's own crystal and face, and the interface energy includes the heat of that reaction, as far as this thin cell and short search let it go", "the search could add or remove atoms at the chemical potentials given, as if from a reservoir, and the interface energy includes what that gained; had the two crystals been their only source, with pure elements left over, the same cells would give −1.27 J/m², or less if those elements reacted in turn"]}, "run_times": ["structure search with the learned potential PET-MAD, 3 runs (125 to 169 atoms): 566 to 1,359 s each on 16 vCPUs (AMD EPYC, Intel Xeon).", "r²SCAN relaxation in our DFT code (169 atoms): 310 s on 16 vCPUs (AMD EPYC).", "r²SCAN single point in our DFT code (169 atoms): 252 s on 60 vCPUs (AMD EPYC)."]}